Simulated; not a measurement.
{"formula": "C6H8O6U", "space_group": "P-1", "property": "relaxed structure and formation energy", "method": {"name": "r²SCAN+rVV10", "program": "dft", "known_error": "On molecular and organic crystals with hydrogen in our tests, none with a Hubbard U, it put 14 formation energies 0.1 eV per atom below their measured enthalpies, and made volumes 5% too small, on average."}, "notes": ["The values with spin–orbit coupling rest on a further run, with no atom moved. All the others leave it out. With Pa to Cm we haven't tested the coupling's effect on the formation energy against measurement, and it can differ much between functionals and between programs.", "The hull is built from a list of measured and predicted phases of these elements, in the same method. Most of those were relaxed by a learned potential and then loosely by DFT, which in a few left the potential's cell as it was.", "In our tests the cohesive energies of Th to Cm missed by up to 1 eV per atom.", "The formation energy leaves out zero-point energy, which matters with so much hydrogen.", "An organic compound can lie far above the hull and still keep, since its bonds change only over high barriers.", "The groups are judged by their atoms' distances, and leave out bonds to metals.", "A label such as H1 counts that element's sites, in the structure's order.", "Our list of phases has no other structure of this formula, so none was compared.", "Uranium has no stable isotope, so this crystal is radioactive.", "The gap in r²SCAN+rVV10 is typically 20 to 30% too narrow, by our tests.", "With spin–orbit coupling a gap in r²SCAN+rVV10 is usually too narrow, so it needn't be nearer the real one than the gap without."], "structure": {"cell": {"a": 5.401, "b": 8.848, "c": 9.219, "alpha": 86.93, "beta": 80.75, "gamma": 79.88}, "sites": [["U", "2i", 0.0612, 0.013, 0.2691], ["H", "2i", 0.0354, 0.4939, 0.8326], ["H", "2i", 0.1089, 0.4169, 0.5998], ["H", "2i", 0.2143, 0.5866, 0.9313], ["H", "2i", 0.3402, 0.532, 0.3752], ["H", "2i", 0.3705, 0.334, 0.0549], ["H", "2i", 0.3764, 0.2797, 0.6169], ["H", "2i", 0.4569, 0.3327, 0.8617], ["H", "2i", 0.3983, 0.6162, 0.6225], ["C", "2i", 0.1101, 0.4903, 0.9363], ["C", "2i", 0.1759, 0.2011, 0.9425], ["C", "2i", 0.1862, 0.2422, 0.4462], ["C", "2i", 0.2956, 0.341, 0.9513], ["C", "2i", 0.2777, 0.35, 0.5358], ["C", "2i", 0.4468, 0.4538, 0.4486], ["O", "2i", 0.0491, 0.1936, 0.8399], ["O", "2i", 0.0926, 0.127, 0.5109], ["O", "2i", 0.206, 0.094, 0.0379], ["O", "2i", 0.197, 0.2572, 0.3099], ["O", "2i", 0.2436, 0.8757, 0.7356], ["O", "2i", 0.366, 0.9016, 0.2779]], "relaxed_in": "r²SCAN+rVV10", "before_relaxation": {"source": "a measured one from the Crystallography Open Database", "space_group": "P-1", "cell": {"a": 5.583, "b": 8.791, "c": 9.298, "alpha": 87.77, "beta": 78.96, "gamma": 81.36}, "sites": [["U", "2i", 0.0502, 0.0164, 0.2721], ["H", "2i", 0.0503, 0.4883, 0.847], ["H", "2i", 0.1693, 0.3857, 0.6106], ["H", "2i", 0.1962, 0.5773, 0.9355], ["H", "2i", 0.3207, 0.5329, 0.4095], ["H", "2i", 0.3462, 0.3451, 0.0418], ["H", "2i", 0.4165, 0.2714, 0.5894], ["H", "2i", 0.4278, 0.3428, 0.8707], ["H", "2i", 0.44, 0.5882, 0.6299], ["C", "2i", 0.109, 0.4895, 0.9386], ["C", "2i", 0.171, 0.2035, 0.9448], ["C", "2i", 0.1996, 0.2352, 0.4504], ["C", "2i", 0.287, 0.3446, 0.9504], ["C", "2i", 0.302, 0.3352, 0.5376], ["C", "2i", 0.438, 0.4591, 0.4505], ["O", "2i", 0.0699, 0.1841, 0.8376], ["O", "2i", 0.097, 0.1236, 0.5123], ["O", "2i", 0.184, 0.104, 0.0433], ["O", "2i", 0.2042, 0.2548, 0.315], ["O", "2i", 0.2381, 0.8814, 0.7153], ["O", "2i", 0.339, 0.9039, 0.266]]}}, "values": {"formation_energy_eV_per_atom": -1.009, "energy_above_hull_meV_per_atom": 131, "cohesive_energy_eV_per_atom": 5.2, "band_gap_eV": 2.91, "gap_is_direct": true, "least_direct_gap_eV": 2.91, "density_g_per_cm3": 3.21, "volume_Å3_per_atom": 10.19, "magnetic_order": "none", "formation_energy_with_spin_orbit_eV_per_atom": -1.012, "band_gap_with_spin_orbit_eV": 2.61, "least_direct_gap_with_spin_orbit_eV": 2.61, "covalent_groups_of_non_metals_per_formula_unit": {"C6H8O4": 1}, "dimensions_of_bonding": 3, "is_polar": false, "nearest_neighbours_Å": {"H–C": 1.09, "C–O": 1.25, "U–O": 1.77}, "neighbours": {"U": "7 O (2 at 1.77 to 1.78 and 5 at 2.27 to 2.54 Å, the nearest two 179° apart)", "H1, H2, H3, H4, H5, H6, H7 and H8": "1 C at 1.09 to 1.10 Å", "C1, C4, C5 and C6": "2 H at 1.09 to 1.10 Å (105 to 108° apart) and 2 C at 1.49 to 1.53 Å (C–C–C 111 to 115°)", "C2 and C3": "2 O at 1.25 to 1.29 Å (118 to 122° apart) and 1 C at 1.49 to 1.51 Å", "O1, O3 and O4": "1 C at 1.25 to 1.27 Å and 1 U at 2.27 to 2.47 Å", "O2": "1 C at 1.29 Å and 2 U at 2.43 and 2.54 Å", "O5 and O6": "1 U at 1.77 to 1.78 Å"}, "lowest_mixture_of_other_formulas": [{"formula": "H2O", "space_group": "R-3", "share_of_atoms": 0.571, "formation_energy_eV_per_atom": -1.067, "structure_is_from": "the Materials Project"}, {"formula": "C", "share_of_atoms": 0.286}, {"formula": "UO2", "space_group": "Cmce", "share_of_atoms": 0.143, "formation_energy_eV_per_atom": -3.712, "structure_is_from": "our own calculations"}], "energy_above_that_mixture_meV_per_atom": 131}, "measured": ["Measured at an unlisted temperature: a = 5.583 Å, b = 8.791 Å, c = 9.298 Å, α = 87.77°, β = 78.96° and γ = 81.36° (Borkowski and Cahill, Inorganic Chemistry, 2003; COD 4312367). The relaxed volume is 3.4% smaller. In the measured cell, the relaxed fractional coordinates put every atom but H within 0.21 Å of its measured place, and every H within 0.43 Å. A measured place of H is often rough, above all where it was found with X-rays, which hardly see H and put it too near the atom that it is bonded to. One U atom's 2 nearest O in the measured crystal lie at a mean of 1.73 Å, and in the relaxed one the same atoms lie at a mean of 1.77 Å. Either the calculation or the measurement may be at fault, since published coordinates are often much less sure than the cell.", "Measured: volume 10.54 Å³/atom (293 K, diffraction)."], "notes_on_the_results": {"notes": ["DFT reaches this structure both by itself and after a learned potential has taken the relaxation's first steps. No distortion of lower symmetry was looked for, except any that an order of spins or orbitals brings, so the crystal may be unstable against one.", "Through its 7 O, U shares an edge with 1 U. That count leaves out C.", "The formation energy is relative to α-U, H₂ molecules, graphite and O₂ molecules.", "The relaxed crystal is itself among the listed phases, and the Materials Project or the COD lists a sample in its space group.", "No moments survive from a start with parallel spins.", "The band gap is direct, at the zone-boundary point k = (0.5, 0, 0.5). The conduction bands are as low at the zone-boundary point k = (0, 0.5, 0), to within 0.01 eV. Here k is in the reciprocal axes of the conventional cell."]}, "run_times": {"relaxation_and_ground_state": ["The learned potential PET-OMat, first guess at the structure, which DFT may not use (42 atoms): 34 s on 4 vCPUs (Intel Xeon).", "r²SCAN+rVV10 single point, 4 runs (42 atoms): from 17 s (18 k-points) to 39 s (24 k-points, spin-polarised) on 16 vCPUs (AMD EPYC), summing to 2.0 min.", "r²SCAN+rVV10 relaxation, 4 runs (42 atoms): from 26 s (24 k-points, 2 steps) to 7.9 min (24 k-points, 33 steps) on 16 vCPUs (AMD EPYC), summing to 13 min.", "r²SCAN+rVV10 single point with band energies, 2 runs (42 atoms, 24 k-points): 18 s (bands at 22 k-points) and 34 s (bands at 108 k-points) on 16 vCPUs (AMD EPYC).", "r²SCAN+rVV10+SOC single point with band energies, 2 runs (42 atoms, 18 k-points): 93 s (bands at 14 k-points) and 46 min (with a search for the band edges over many further k-points) on 16 vCPUs.", "Together these used 17 vCPU-hours."]}}